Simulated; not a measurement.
{"formula": "SiC", "space_group": "P6_3mc", "property": "shifts of the vibrations at Γ with pressure", "method": {"name": "harmonic modes at Γ, from force constants by perturbation theory in r²SCAN, in cells with 2% less and more volume, with the shape and atoms relaxed", "program": "Our DFT code, with our own scripts for the modes and their slopes", "known_error": "In our tests on 14 insulators without moments, half of 62 measured slopes, all under 10 cm⁻¹ per GPa, were met within 0.4, and nine in ten within 1.1."}, "notes": ["A Grüneisen parameter is −d ln ν/d ln V, and a slope is that times the frequency over the bulk modulus, both at zero pressure and 0 K.", "Polar modes are taken at their transverse frequencies.", "In our tests, two codes' Grüneisen parameters differed by up to 0.15 for lines above 170 cm⁻¹, and mostly by up to 0.4 for those from 90 to 150, and none under 90 was compared.", "The remaining notes are on the crystal's structure and ground state.", "A crystal with this formula and space group has been made, but this one began from another, predicted structure, and needn't have the same arrangement of atoms.", "The gap in r²SCAN is typically 20 to 30% too narrow, by our tests."], "caution": "The crystal's structure or ground state is in some doubt; see the notes after the results.", "values": {"highest_mode_slope_cm-1_per_GPa": 4.4, "highest_mode_gruneisen_parameter": 1.07, "least_gruneisen_parameter_of_modes_from_50_cm-1": -0.04, "modes": [{"frequency_cm-1": 200, "symmetry": "E2", "allowed_in": "Raman", "gruneisen_parameter": 0.06, "slope_cm-1_per_GPa": 0.1, "kinetic_energy_and_motion": "Si 72%, C 28%"}, {"frequency_cm-1": 271, "symmetry": "E1", "allowed_in": "Raman and infrared", "gruneisen_parameter": -0.04, "slope_cm-1_per_GPa": -0.1, "kinetic_energy_and_motion": "Si 75%, C 25%"}, {"frequency_cm-1": 613, "symmetry": "A1", "allowed_in": "Raman and infrared", "gruneisen_parameter": 0.96, "slope_cm-1_per_GPa": 2.6, "kinetic_energy_and_motion": "Si 100%"}, {"frequency_cm-1": 769, "symmetry": "E1", "allowed_in": "Raman and infrared", "gruneisen_parameter": 1.32, "slope_cm-1_per_GPa": 4.5, "kinetic_energy_and_motion": "C 75%, Si 25%; stretches Si–C"}, {"frequency_cm-1": 779, "symmetry": "E2", "allowed_in": "Raman", "gruneisen_parameter": 1.23, "slope_cm-1_per_GPa": 4.2, "kinetic_energy_and_motion": "C 72%, Si 28%; stretches Si–C"}, {"frequency_cm-1": 786, "symmetry": "A1", "allowed_in": "Raman and infrared", "gruneisen_parameter": 1.13, "slope_cm-1_per_GPa": 3.9, "kinetic_energy_and_motion": "C 70%, Si 30%; stretches Si–C"}, {"frequency_cm-1": 788, "symmetry": "E2", "allowed_in": "Raman", "gruneisen_parameter": 1.22, "slope_cm-1_per_GPa": 4.2, "kinetic_energy_and_motion": "C 73%, Si 27%; stretches Si–C"}, {"frequency_cm-1": 801, "symmetry": "E1", "allowed_in": "Raman and infrared", "gruneisen_parameter": 1.13, "slope_cm-1_per_GPa": 4.0, "kinetic_energy_and_motion": "C 70%, Si 30%; stretches Si–C"}, {"frequency_cm-1": 845, "symmetry": "A1", "allowed_in": "Raman and infrared", "gruneisen_parameter": 1.13, "slope_cm-1_per_GPa": 4.2, "kinetic_energy_and_motion": "C 100%"}, {"frequency_cm-1": 929, "symmetry": "B1", "allowed_in": "neither Raman nor infrared", "gruneisen_parameter": 1.07, "slope_cm-1_per_GPa": 4.4, "kinetic_energy_and_motion": "C 76%, Si 24%; stretches Si–C"}], "other_modes_as_cm-1_and_gruneisen_parameter": [[207, 0.16], [404, 1.06], [412, 1.07], [920, 1.08]], "bulk_modulus_GPa": 228, "percent_change_of_axes_for_1_percent_of_volume": {"a": 0.33, "c": 0.33}}, "measured": ["Measured: bulk modulus 220 GPa (4H, 300 K, adiabatic, from measured elastic constants).", "Measured: bulk modulus 220 GPa (4H, 300 K)."], "structure": {"cell": {"a": 3.078, "c": 10.076}, "sites": [["Si", "2a", 0, 0, 0], ["Si", "2b", "1/3", "2/3", 0.25], ["C", "2a", 0, 0, 0.1874], ["C", "2b", "1/3", "2/3", 0.4381]], "relaxed_in": "r²SCAN", "starting_structure": "a calculated one from the Alexandria database"}, "ground_state": {"method": "r²SCAN", "program": "our DFT code", "energy_above_hull_meV_per_atom": 0, "magnetic_order": "none"}, "notes_on_the_results": {"notes": ["A separate calculation of its harmonic spectrum, by frozen waves, found no imaginary mode at its own wavevectors.", "The remaining notes are on the crystal's structure and ground state.", "Another structure of this formula is level with the crystal within the error of its estimate. The estimate rests on a stored DFT result in VASP's r²SCAN, shifted by a fit to the scale of our DFT code's r²SCAN. Only the shift depends on a structure that a learned potential relaxed."]}, "run_times": {"this_property": ["Our DFT code, r²SCAN relaxation in a fixed cell, 5 runs (8 atoms, 576 k-points): from 9 s (2 steps) to 15 s (3 steps) on 4 vCPUs (AMD EPYC), summing to 69 s.", "Our DFT code, r²SCAN DFPT Γ-point phonons with their ground state (8 atoms, 192 k-points): 18 s on 4 vCPUs (AMD EPYC).", "Our DFT code, r²SCAN DFPT Γ-point phonons with their ground state, 2 runs (8 atoms, 192 k-points): 17 to 21 s each on 16 vCPUs (AMD EPYC).", "Together these used 16 vCPU-minutes."]}}